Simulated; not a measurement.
{"formula": "Na2Li3CoO4", "space_group": "Pnnm", "property": "dielectric response", "method": {"name": "r²SCAN+U (U = 2.3 eV on Co) finite displacements for the vibrations and the Born charges, by forces and Berry phases, and HSE06 perturbation theory for the electronic permittivity, at 0 K, in its magnetic order", "program": "dft", "known_error": "In our tests of this method on magnetic insulators in which HSE06 gave a value, most of them with a U, the electronic permittivity was typically 5% from the measured one (12 crystals, whose mean errors reached 10%), and the static one typically 7% (15, many measured at room temperature, whose mean errors reached 21%)."}, "notes": ["Perturbation theory here doesn't take r²SCAN with spin, so the electronic permittivity is HSE06's, on the same structure.", "The indices and the reflectance, at normal incidence, hold well below the gap and above the vibrations, and the polarisability is by Clausius and Mossotti's relation. A single permittivity is a mean over directions, and the single index and the reflectance follow from the mean electronic permittivity. The principal indices are listed lowest first, and the birefringence is their spread.", "Tensors have x along a and y in the plane of a and b, and a Born tensor is that of the atom at its site's listed position, with a row for each direction of the field. An element's sites are numbered in the structure's order.", "The listed frequencies are harmonic, at Γ and transverse, with each degenerate set given once. Stability away from Γ wasn't calculated.", "The remaining notes are on the crystal's structure and ground state.", "In our tests on oxides, the gap in r²SCAN with a U missed measured ones by 0.5 eV on average, and was about as often too wide as too narrow.", "r²SCAN+U can choose the wrong magnetic order, or give one to a crystal that really has none."], "structure": {"cell": {"a": 7.913, "b": 8.1, "c": 6.524}, "sites": [["Na", "4e", 0, 0, 0.2423], ["Na", "4g", 0.2589, 0.2451, 0], ["Li", "4g", 0.2639, 0.9055, 0], ["Li", "8h", 0.0147, 0.3496, 0.2567], ["Co", "4g", 0.2239, 0.6143, 0], ["O", "4g", 0.0444, 0.774, 0], ["O", "4g", 0.4395, 0.7192, 0], ["O", "8h", 0.1962, 0.5141, 0.2499]], "relaxed_in": "r²SCAN+U (U = 2.3 eV on Co)", "starting_structure": "a calculated one from the Materials Project"}, "values": {"static_permittivity": 9.51, "electronic_permittivity": 3.13, "ionic_permittivity": 6.38, "refractive_index": 1.77, "principal_refractive_indices": [1.753, 1.765, 1.794], "birefringence": 0.041, "reflectance_below_the_gap": 0.077, "electronic_polarisability_Å3_per_formula_unit": 10.4, "static_permittivity_tensor": [[7.56, 0, 0], [0, 11.0, 0], [0, 0, 9.98]], "electronic_permittivity_tensor": [[3.12, 0, 0], [0, 3.07, 0], [0, 0, 3.22]], "born_charges_e": [{"site": "Na1", "mean": 1.01, "tensor": [[1.03, 0.05, 0], [0.19, 1.06, 0], [0, 0, 0.96]]}, {"site": "Na2", "mean": 1.11, "tensor": [[1.16, 0, 0], [-0.08, 1.07, 0], [0, 0, 1.1]]}, {"site": "Li1", "mean": 1.11, "tensor": [[0.73, 0.06, 0], [0.1, 1.23, 0], [0, 0, 1.37]]}, {"site": "Li2", "mean": 0.93, "tensor": [[0.98, -0.04, 0.32], [0.2, 0.9, -0.21], [0.11, -0.29, 0.92]]}, {"site": "Co", "mean": 2.39, "tensor": [[2.23, 0.18, 0], [0.24, 2.2, 0], [0, 0, 2.75]]}, {"site": "O1", "mean": -1.82, "tensor": [[-1.95, 0.37, 0], [0.26, -2.05, 0], [0, 0, -1.46]]}, {"site": "O2", "mean": -1.92, "tensor": [[-2.3, -0.42, 0], [-0.31, -1.85, 0], [0, 0, -1.62]]}, {"site": "O3", "mean": -1.88, "tensor": [[-1.43, -0.02, 0.1], [-0.16, -1.72, 0.7], [0.01, 0.6, -2.47]]}], "infrared_active_frequencies_cm-1": [117, 124, 139, 152, 154, 171, 181, 184, 197, 205, 210, 222, 238, 256, 265, 265, 291, 291, 311, 313, 313, 323, 330, 369, 378, 391, 397, 398, 435, 450, 459, 466, 489, 508, 514, 527, 542, 547, 548, 551, 563, 624, 639, 672, 712], "permittivity_that_each_adds": [0.95, 0.0, 0.09, 0.78, 0.01, 0.25, 0.16, 0.08, 0.05, 0.02, 0.0, 0.05, 0.11, 0.56, 0.01, 0.12, 0.07, 0.27, 0.19, 0.0, 0.2, 0.05, 0.13, 0.02, 0.22, 0.0, 0.01, 0.01, 0.08, 0.37, 0.09, 0.01, 0.2, 0.19, 0.32, 0.26, 0.0, 0.04, 0.02, 0.02, 0.0, 0.04, 0.29, 0.02, 0.0], "other_optical_frequencies_cm-1": [92, 93, 108, 130, 133, 134, 138, 140, 149, 160, 164, 166, 171, 173, 176, 177, 185, 208, 209, 209, 220, 228, 229, 231, 235, 248, 255, 268, 269, 271, 273, 281, 296, 308, 323, 339, 343, 345, 358, 367, 371, 378, 396, 405, 415, 417, 420, 424, 451, 453, 466, 469, 473, 476, 498, 503, 510, 517, 520, 533, 559, 561, 564, 581, 588, 588, 625, 625, 628, 638, 677, 722], "highest_polar_longitudinal_frequency_cm-1": 775}, "ground_state": {"method": "r²SCAN+U", "program": "dft", "energy_above_hull_meV_per_atom": 0, "magnetic_order": "antiferromagnetic"}, "notes_on_the_results": {"notes": ["Of the 6.38 that the ions add to the mean permittivity, 0.95 comes from the vibration at 117 cm⁻¹ (kinetic energy 75% Na and 14% O), 0.78 from that at 152 cm⁻¹ (63% Na, 18% O and 11% Li) and 0.56 from that at 256 cm⁻¹ (52% Na, 35% O and 12% Co). The polar vibrations' mean frequency, weighted by what each adds and taken over inverse squares, is 201 cm⁻¹.", "The lowest optical vibration's kinetic energy is 60% Na, 23% O and 12% Co, and the highest one's 79% O and 19% Li.", "The structure's symmetry forbids piezoelectricity.", "For comparison, the crystal was relaxed again and calculated wholly in PBEsol, with a U of 3.32 eV on Co. Its volume there is 0.4% larger. Its gap on the k-mesh is then 1.52 eV. That gives a mean electronic permittivity of 3.71 and a static one of 10.5, with the lowest vibration at 87 cm⁻¹. That relaxation, and any run in PBEsol with phonons or Berry phases, count in this record's times, but not in its values."]}, "run_times": {"this_property": ["r²SCAN+U finite-difference Γ-point phonons with their ground state (40 atoms, 36 k-points, spin-polarised): 93 min on 16 vCPUs (Intel Xeon).", "r²SCAN+U single point with Berry-phase polarisation, 36 runs (40 atoms, 80 k-points, spin-polarised): 47 s to 3.2 min each on 16 vCPUs (Intel Xeon), summing to 57 min.", "HSE06 single point (40 atoms, 3×3×3 k-mesh, spin-polarised): 13 min on 16 vCPUs (Intel Xeon).", "HSE06 DFPT permittivity and Born charges with their ground state (40 atoms, 3×3×3 k-mesh, further k-points of its own for the field's response, spin-polarised): 18 min on 32 vCPUs (Intel Xeon).", "PBEsol+U single point, 2 runs (40 atoms, 24 k-points, spin-polarised): 50 to 64 s each on 4 vCPUs (Intel Xeon).", "PBEsol+U single point (40 atoms, 96 k-points, spin-polarised): 44 s on 16 vCPUs (Intel Xeon).", "PBEsol+U search for the lowest filling of the orbitals (40 atoms, 8 k-points, spin-polarised, light settings): 2.0 min on 4 vCPUs (Intel Xeon).", "PBEsol+U relaxation (40 atoms, 24 k-points, spin-polarised, 5 steps): 22 s on 16 vCPUs (Intel Xeon).", "PBEsol+U single point with band energies, 3 runs (40 atoms, 96 k-points, spin-polarised): from 63 s (bands at 40 k-points) to 95 s (bands at 58 k-points) on 16 vCPUs (Intel Xeon), summing to 4.1 min.", "PBEsol+U DFPT Γ-point phonons, permittivity and Born charges with their ground state (40 atoms, 36 k-points, further k-points of its own for the field's response, spin-polarised): 9.9 min on 16 vCPUs (Intel Xeon).", "Together these used 57 vCPU-hours."]}}